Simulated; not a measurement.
{"formula": "Pd2MnGa", "space_group": "I4/mmm", "property": "plasma frequency and Fermi velocity", "method": {"name": "r²SCAN", "program": "The DFT code and BoltzTraP2 26.3.1", "known_error": "In our tests on 28 metals, its plasma frequencies missed the measured ones by 13% in the median and were mostly too high, most of all in the magnets Fe and FeSn, at 1.7 and 2.6 times the measured."}, "notes": ["BoltzTraP2 interpolated the bands from 512 irreducible k-points. The sums over the Fermi surface are at 300 K, without spin–orbit coupling. The plasma frequency is Drude's, unscreened. All electrons are taken to have one mean free path λ, which isn't calculated. Correlations that make electrons heavier are left out.", "These are the figures of the magnetic order that is given, and can change much with that order.", "The remaining notes are on the crystal's structure and ground state.", "r²SCAN can give a metal moments that are too large, or that the real one lacks, and can choose the wrong order."], "structure": {"cell": {"a": 4.489, "c": 5.805}, "sites": [["Pd", "4d", 0, 0.5, 0.25], ["Mn", "2a", 0, 0, 0], ["Ga", "2b", 0, 0, 0.5]], "relaxed_in": "r²SCAN", "starting_structure": "a calculated one from the Alexandria database"}, "values": {"plasma_frequency_eV": 4.65, "rms_fermi_velocity_1e5_m_per_s": 5.61, "resistivity_times_mean_free_path_1e-16_ohm_m2": 14.0, "lowest_plasma_frequency_eV": 3.63, "highest_plasma_frequency_eV": 5.08, "resistivity_times_mean_free_path_along_best_axis_1e-16_ohm_m2": 12.5, "resistivity_times_mean_free_path_along_worst_axis_1e-16_ohm_m2": 18.8}, "ground_state": {"method": "r²SCAN", "program": "dft", "energy_above_hull_meV_per_atom": 11, "magnetic_order": "antiferromagnetic"}, "notes_on_the_results": {"notes": ["The plasma frequency is 5.08 eV in the ab plane and 3.63 along c, with a root mean square of 4.65. On their own k-mesh, these sums have 0.38 states per eV and atom at the Fermi level.", "The resistivity times λ is 12.5 × 10⁻¹⁶ Ω m² in the ab plane and 18.8 along c, with a harmonic mean of 14.0.", "The remaining notes are on the crystal's structure and ground state.", "The crystal's relaxation began in space group Pmmn with 8 atoms in the primitive cell, and ended within 0.03 Å of the higher symmetry of space group I4/mmm."]}, "run_times": {"this_property": ["r²SCAN single point with band energies, 6 runs (16 atoms, 384 k-points, spin-polarised): from 52 s (bands at 152 k-points) to 2.4 min (bands at 320 k-points) on 16 vCPUs (Intel Xeon), summing to 8.4 min.", "BoltzTraP2, band interpolation and Boltzmann transport, 3 runs (16 atoms, 14 bands): from 6 s (79 irreducible k-points) to 8 s (512 irreducible k-points) on 4 vCPUs (AMD EPYC), summing to 22 s.", "Together these used 2.3 vCPU-hours."]}}